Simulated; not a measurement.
{"formula": "CaPuO2Br", "space_group": "P2_1/m", "property": "relaxed structure and formation energy", "method": {"name": "r²SCAN+U (U = 1 eV on Pu)", "program": "dft", "known_error": "On 18 oxides and halides of Np and Pu in our tests, each left out of the fit of its elements' energies, it missed measured formation enthalpies by 0.04 eV per atom on average, but, partly against estimated enthalpies, it put some halides 0.05 to 0.27 too low."}, "notes": ["A learned potential took the relaxation's first steps, and DFT finished it. No distortion of lower symmetry was looked for, except any that an order of spins or orbitals brings, so the crystal may be unstable against one.", "The values with spin–orbit coupling rest on a further run, with no atom moved and the spins started along c. All the others leave it out.", "The hull is built from a list of measured and predicted phases of these elements, in the same method. Most of those were relaxed by a learned potential and then loosely by DFT, which in a few left the potential's cell as it was.", "The energies of the metals with a U, and of O₂, F₂ and Cl₂, each have a shift that is fitted to measured formation enthalpies.", "The density takes Pu's mass number as 244.", "A label such as O1 counts that element's sites, in the structure's order.", "Our list of phases has no other structure of this formula, so none was compared.", "The moments on plutonium are the spins alone, without the orbital moment, which opposes the spin and is usually as large or larger. The real moments on plutonium, and their order, may be quite different, or they may vanish. With five 5f electrons plutonium's real moment is about 1 μB at most, and with six it is zero, so a larger spin here doesn't mean a larger real moment.", "Plutonium has no stable isotope, so this crystal is radioactive.", "Its gap is called direct or indirect in the zone of the magnetic cell, which is twice as large as the crystal's primitive cell and folds its bands.", "The formation energy isn't corrected for spin–orbit coupling.", "In our tests on NpO₂ and PuO₂, the gap in r²SCAN+U was 0.9 to 1.4 eV too narrow (against the measured gaps in McCleskey et al., J. Appl. Phys. 113, 013515, 2013).", "With spin–orbit coupling a gap in r²SCAN+U is usually too narrow, so it needn't be nearer the real one than the gap without.", "r²SCAN+U can choose the wrong magnetic order, or give one to a crystal that really has none."], "caution": "Some of these results are doubtful; see the notes after them.", "values": {"formation_energy_eV_per_atom": -3.088, "energy_above_hull_meV_per_atom": 21, "band_gap_eV": 1.65, "gap_is_direct": false, "least_direct_gap_eV": 1.73, "density_g_per_cm3": 6.1, "volume_Å3_per_atom": 21.56, "magnetic_order": "antiferromagnetic", "kind_of_order_is_decided_in_this_method": true, "net_moment_μB_per_formula_unit": 0.0, "band_gap_with_spin_orbit_eV": 1.32, "dimensions_of_bonding": 3, "is_polar": false, "nearest_neighbours_Å": {"Pu–O": 2.18, "Ca–O": 2.27, "Ca–Br": 3.07}, "neighbours": {"Ca": "4 O (1 at 2.27, 2 at 2.28 and 1 at 2.35 Å), 3 Br (1 at 3.07 and 2 at 3.69 Å), 2 Ca at 3.40 Å and 2 Pu at 3.51 Å [1 more Br at 3.99 Å]", "Pu": "4 O (1 at 2.18, 2 at 2.30 and 1 at 2.31 Å) and 3 Br (1 at 3.19 and 2 at 3.39 Å)", "O1": "3 Pu (2 at 2.30 and 1 at 2.31 Å) and 1 Ca at 2.35 Å", "O2": "1 Pu at 2.18 Å and 3 Ca (1 at 2.27 and 2 at 2.28 Å)", "Br": "3 Ca (1 at 3.07 and 2 at 3.69 Å) and 3 Pu (1 at 3.19 and 2 at 3.39 Å)"}, "shortest_distances_of_other_pairs_Å": {"Pu–Pu": 3.66}, "lowest_mixture_of_other_formulas": [{"formula": "PuOBr", "space_group": "P4/nmm", "share_of_atoms": 0.6, "formation_energy_eV_per_atom": -2.987, "structure_is_from": "the Materials Project"}, {"formula": "CaO", "space_group": "Fm-3m", "share_of_atoms": 0.4, "formation_energy_eV_per_atom": -3.293, "structure_is_from": "the Materials Project"}], "energy_above_that_mixture_meV_per_atom": 21}, "structure": {"cell": {"a": 6.693, "b": 4.216, "c": 7.87, "beta": 103.9}, "sites": [["Ca", "2e", 0.1403, 0.25, 0.4044], ["Pu", "2e", 0.1702, 0.25, 0.9069], ["O", "2e", 0.9684, 0.25, 0.1069], ["O", "2e", 0.9923, 0.25, 0.6359], ["Br", "2e", 0.5272, 0.25, 0.2589]], "relaxed_in": "r²SCAN+U (U = 1 eV on Pu)", "before_relaxation": {"source": "a calculated one from the Open Quantum Materials Database", "space_group": "P2_1/m", "cell": {"a": 6.653, "b": 4.233, "c": 7.867, "beta": 104.55}, "sites": [["Ca", "2e", 0.1426, 0.25, 0.4076], ["Pu", "2e", 0.1727, 0.25, 0.9085], ["O", "2e", 0.9667, 0.25, 0.1064], ["O", "2e", 0.9877, 0.25, 0.6329], ["Br", "2e", 0.531, 0.25, 0.2626]]}}, "notes_on_the_results": {"notes": ["Through its 4 O and 3 Br, Ca shares a face with 1 Pu, edges with 6 Ca and 3 Pu, and corners with 6 Pu. Through its 4 O and 3 Br, Pu shares a face with 1 Ca, edges with 3 Ca and 6 Pu, and corners with 6 Ca.", "The formation energy is relative to fcc Ca, Pu's fitted energy, O₂'s fitted energy and solid Br₂.", "An order of the f orbitals shifts atoms by up to 0.05 Å, which is averaged out in the structure that is given. Before that averaging, Pu has 4 O at 2.18 to 2.32 Å.", "Occupations of the f shells' natural orbitals, out of 1 for each spin, with U = 1 eV on Pu: Pu, majority 0.99 × 2, 0.98 × 3, 0.08, 0.07 and minority 0.05, 0.04, 0.03 × 2, 0.02, 0.01 × 2. These 5f orbitals are found without spin–orbit coupling, which would mix them, so the real states are combinations of them.", "The electrons with a U may settle in several states, and this is the lowest that a search found in this cell. The orbitals with a U have less symmetry than the starting structure, and the atoms were free to follow."]}, "run_times": {"relaxation_and_ground_state": ["The learned potential PET-OMat, first guess at the structure, which DFT may not use (10 atoms): 14 s on 4 vCPUs (Intel Xeon).", "r²SCAN+U single point, 18 runs (spin-polarised): from 35 s (20 atoms, 12 k-points, light settings) to 2.8 min (10 atoms, 48 k-points) on 4 vCPUs (Intel Xeon), summing to 22 min.", "r²SCAN+U single point, 3 runs (spin-polarised, light settings): from 13 s (20 atoms, 24 k-points) to 2.9 min (40 atoms, 18 k-points) on 16 vCPUs, summing to 3.3 min.", "r²SCAN+U search for the lowest filling of the orbitals, 3 runs (spin-polarised, light settings): from 47 s to 83 s (both of those: 10 atoms, 12 k-points) on 4 vCPUs (Intel Xeon), summing to 3.0 min.", "r²SCAN+U relaxation, 6 runs (spin-polarised): from 28 s (10 atoms, 48 k-points, 3 steps) to 4.8 min (20 atoms, 96 k-points, 2 steps) on 16 vCPUs, summing to 14 min.", "r²SCAN+U single point with band energies, 3 runs (20 atoms, spin-polarised): from 38 s (16 k-points, bands at 13 k-points) to 2.9 min (96 k-points, bands at 33 k-points) on 16 vCPUs (Intel Xeon), summing to 5.8 min.", "r²SCAN+U+SOC single point with band energies, 2 runs (20 atoms, 16 k-points): 8.4 min (bands at 13 k-points) and 31 min (with a search for the band edges over many further k-points) on 16 vCPUs (Intel Xeon).", "Together these used 18 vCPU-hours."]}}